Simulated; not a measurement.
{"title": "Ge₂H₆(g) → GeH₃* + GeH₃*, at the two atoms of one dimer (bare Ge and bare B) on otherwise H-covered Ge(001)-2×1", "sort": "dissociative adsorption", "process": "epitaxy on Ge from the vapour, or its doping, pretreatment or contamination", "equation": "Ge₂H₆(g) → GeH₃* + GeH₃*", "surface": "H-covered Ge(001)-2×1: rows of dimers, eight to a cell. Each dangling bond bears H, except at the reacting site. The site is the two atoms of one dimer (Ge and B), which are bare. What it costs to uncover a site isn't counted. In the equation, * marks a group on the surface.", "molecules": ["digermane"], "series": [{"series": "dissociative adsorption, as the site's atoms change (reaction: Ge₂H₆(g) → GeH₃* + GeH₃*; crystal: Ge; face: (001)-2×1; cover of the other sites: H; site: the two atoms of one dimer)", "what_changes": "the site's atoms", "here": "at the two atoms of one dimer (bare Ge and bare B)"}, {"series": "dissociative adsorption, as the reaction changes (crystal: Ge; face: (001)-2×1; cover of the other sites: H; at the two atoms of one dimer (bare Ge and bare B))", "what_changes": "the reaction", "here": "Ge₂H₆(g) → GeH₃* + GeH₃*"}], "method": {"slab": "The slab has 7 atomic layers, and was built at the bulk's r²SCAN+rVV10 lattice constants. Its lowest two layers are held, as is the underside's ending of H. The top's reconstruction and cover were chosen, and weren't tested against others. For this record DFT relaxed all but the 64 held atoms of the slab's 158 (BGe₁₁₁H₄₆), in a periodic cell of 16.00 by 16.00 Å at 90° (2.56 nm²) that is 25 Å high.", "dft": "Plane-wave PAW DFT in our DFT code, with a cutoff of 510 eV (around which the plane waves fade out), the single k-point (0.25, 0.25), Gaussian smearing of 0.02 eV and a dipole correction. Each gas is one molecule in a box, at the same cutoff. Structures were converged on r²SCAN+rVV10's own forces, to 0.03 eV/Å unless a doubt says otherwise, by our optimiser, in which a learned potential only chooses the next point. Each energy is then a single point with a search for lower electronic states, magnetic ones included. The values in HSE06-D3(BJ), rev-vdW-DF2 and RPBE are such single points on r²SCAN+rVV10's structures, and not those methods' own minima or saddles. RPBE has no dispersion term, so can put a state that dispersion binds, as it does a large adsorbed molecule, far too high.", "search": "Paths were searched with the potential PET-MAD (PET-MAD-S 1.6, learned from r²SCAN without spin), with D3(BJ) added. From 2 choices of reacting atoms it relaxed 240 poses with the bonds half made, tried to climb from 22 of them to saddles, and drove the bonds from 78 other starts, and found 0 paths. The choices were of these sorts: GeH₃ goes to the Ge atom and GeH₃ to the B atom; GeH₃ goes to the B atom and GeH₃ to the Ge atom. A path, or another reaction altogether, may exist.", "zero_point_terms": "They are harmonic, from the vibrations of 14 atoms at and around the reacting bonds, with all the others held. Each is for r²SCAN+rVV10's own states, and needn't suit a method whose value is between others."}, "known_errors": ["This sort of step missed our check against measurements. Against 3 measured activation energies of hydrides' and HCl's sticking on Si(001) and Ge(001), with zero-point terms added and the lowest of our mechanisms for each, r²SCAN+rVV10 was off by 0.33 eV on average (98% of their mean size), and too low in each. On the same structures the error was 0.26 eV (77%) in HSE06-D3(BJ), 0.21 eV (62%) in rev-vdW-DF2, 0.19 eV (57%) in RPBE. An apparent activation energy of sticking is only a rough measure of the saddle's energy from the gas.", "In 94 random steps of this kind, a second search with two to four times the tries found a path more than 0.1 eV lower, or one with no barrier, in 6, where barriers averaged 1.0 eV. Six slower ones hadn't ended, and neither search can find a mechanism that wasn't among its routes.", "On our structures, mostly of non-metals, VASP's single points repeated 133 of r²SCAN+rVV10's barriers to 0.008 eV on average (1% of their mean size), and 159 reaction energies to 0.012 eV (1%). A finer k-mesh moved such values by under 0.01 eV on average (under 1%), and by 0.17 eV at most.", "Energies are electronic ones, extrapolated to no smearing, with no zero-point, thermal or entropy terms and no spin–orbit coupling. They hold for this slab and coverage, and the slab's size wasn't varied for this case."], "doubts": ["Some of these results are doubtful; see the notes after them."], "reacting_bonds": {"where_the_product's_search_began": "GeH₃ goes to the B atom and GeH₃ to the Ge atom", "bonds_to_form": ["Ge159–B12", "Ge160–Ge11"], "bonds_to_break": ["Ge159–Ge160"]}, "outcome": "No path for this step was found, so the barrier is unknown. One search ended thus: “The search with the potential found no path.” The product is the lowest that a separate search with the potential found, relaxed by DFT.", "values": [{"quantity": "barrier", "definition": "No path was found.", "eV": null}, {"quantity": "reaction energy, with further reactions"}], "states": {"about": "All of these are r²SCAN+rVV10's, unless a key names another method. An atom's number is its place in the cell, and a bonded neighbour is any atom within about 1.3 times the sum of the covalent radii, which at a saddle can be a mere contact. Energies count from the surface before the step, with any arriving gas far away. Stiff vibrations are the harmonic ones above 1300 cm⁻¹, of the atoms around the reacting bonds alone. Bader's charges are left out where their basins were doubtful, and on a slab with covalent bonds between like atoms, where their signs can mislead. Löwdin's are on another scale, and are too positive by the electrons that their orbitals miss, as their mean shows. Atoms' moments are Hirshfeld's. A slab's gap and edges are those of the whole thin slab at its k-points, surface states and underside included, so they aren't the material's own. Those points omit Γ, so they can overstate even the slab's gap, and serve only to compare states. Where a molecule has no bound empty level, its LUMO is a state of its box. The dipole is the whole cell's, and is positive where its positive end is on top.", "in_order": [{"state": "the surface before the step", "is": "a minimum", "bonded_neighbours_Å": {"Ge11": "B12 2.07, Ge23 2.45, Ge27 2.45", "B12": "Ge28 2.07, Ge24 2.07, Ge11 2.07"}, "loewdin_charges_e": {"Ge11": 0.18, "B12": -0.38, "mean of all atoms": 0.03}, "moments_muB": {"cell": 1.0, "Ge11": 0.44, "B12": 0.14}, "gap_eV": {"r²SCAN+rVV10": 0.7, "HSE06-D3(BJ)": 0.99}, "band_edges_from_the_vacuum_eV": {"r²SCAN+rVV10": {"highest_filled": -4.89, "lowest_empty": -4.19}, "HSE06-D3(BJ)": {"highest_filled": -5.01, "lowest_empty": -4.02}}, "dipole_e_Å": 0.2}, {"state": "the arriving gas", "is": "a molecule of Ge₂H₆", "lengths_Å": {"Ge159–Ge160": 2.4}, "stiff_vibrations_per_cm": [2136, 2141, 2145, 2146, 2155, 2156], "bonded_neighbours_Å": {"Ge159": "H166 1.52, H165 1.52, H164 1.52, Ge160 2.40", "Ge160": "H162 1.52, H163 1.52, H161 1.52, Ge159 2.40"}, "loewdin_charges_e": {"Ge159": 0.28, "Ge160": 0.28, "mean of all atoms": 0.04}, "homo_lumo_gap_eV": {"r²SCAN+rVV10": 6.99, "HSE06-D3(BJ)": 7.16}}, {"state": "the surface after the step", "is": "a minimum", "energy_eV": -0.76, "lengths_Å": {"Ge159–B12": 2.18, "Ge160–Ge11": 2.43, "Ge159–Ge160": 3.59}, "stiff_vibrations_per_cm": [1997, 2043, 2043, 2104, 2123, 2128], "bonded_neighbours_Å": {"Ge11": "B12 2.20, Ge160 2.43, Ge27 2.47, Ge23 2.48", "B12": "H166 1.28, Ge24 2.15, Ge159 2.18, Ge11 2.20, Ge28 2.22", "Ge159": "H165 1.54, H164 1.55, H166 1.82, B12 2.18", "Ge160": "H163 1.53, H162 1.53, H161 1.53, Ge11 2.43"}, "loewdin_charges_e": {"Ge11": 0.13, "B12": -0.6, "Ge159": 0.39, "Ge160": 0.25, "mean of all atoms": 0.03}, "moments_muB": {"cell": 1.0, "Ge159": 0.46}, "gap_eV": {"r²SCAN+rVV10": 0.54, "HSE06-D3(BJ)": 0.86}, "band_edges_from_the_vacuum_eV": {"r²SCAN+rVV10": {"highest_filled": -5.03, "lowest_empty": -4.48}, "HSE06-D3(BJ)": {"highest_filled": -5.19, "lowest_empty": -4.33}}, "dipole_e_Å": 0.26, "other_bonds_since_the_reactants": "B12–H166 formed"}]}, "structures": {"about": "Positions in Å of the reacting groups and the atoms that hold them, with the vacuum along +z. The slab is periodic in its plane, so two bonded atoms may be printed a cell apart. The minima and saddles are r²SCAN+rVV10's.", "the surface before the step": "Ge11 9.08 8.00 15.08; B12 11.11 8.00 14.69; Ge23 8.11 5.99 14.07; Ge24 11.86 6.16 14.12; Ge27 8.11 10.01 14.07; Ge28 11.87 9.84 14.12", "the surface after the step": "Ge11 9.00 8.04 15.26; B12 11.19 7.96 15.10; Ge23 8.16 6.04 14.07; Ge24 11.85 6.19 14.08; Ge27 8.13 10.01 14.03; Ge28 11.79 9.83 14.05; Ge159 11.33 7.13 17.12; Ge160 7.90 8.15 17.43; H161 6.42 8.35 17.12; H162 8.06 6.88 18.26; H163 8.39 9.33 18.26; H164 11.00 8.16 18.23; H165 12.75 6.58 17.38; H166 11.92 8.46 16.03"}, "notes_on_the_results": {"doubts": ["By the surface after the step, B12–H166 formed too. The equation doesn't show that, and the energies include it."]}, "run_times": ["relaxations with the learned potential PET-MAD and D3(BJ) (158 atoms): 46 s on 8 vCPUs (Intel Xeon).", "search for the step's paths with the learned potential PET-MAD and D3(BJ), 2 runs (166 atoms): 9,242 to 13,789 s each on 16 vCPUs (AMD EPYC).", "search for the lowest product with the learned potential PET-MAD and D3(BJ) (166 atoms): 354 s on 16 vCPUs (Intel Xeon).", "a run of our DFT code that needed more memory, 4 runs (158 to 166 atoms): 514 to 1,822 s each on 16 vCPUs (AMD EPYC, Intel Xeon).", "r²SCAN+rVV10 relaxation in our DFT code, with the learned potential PET-MAD choosing the steps, 2 runs (158 to 166 atoms): 663 to 904 s each on 32 vCPUs (Intel Xeon).", "r²SCAN+rVV10 single point in our DFT code, with a search for lower electronic states, 2 runs (158 to 166 atoms): 487 to 555 s each on 16 vCPUs (AMD EPYC).", "r²SCAN+rVV10 relaxation of a molecule in our DFT code, with the learned potential PET-MAD choosing the steps (8 atoms): 21 s on 8 vCPUs (AMD EPYC).", "r²SCAN+rVV10 single point of a molecule in our DFT code, with a search for lower electronic states (8 atoms): 20 s on 8 vCPUs (AMD EPYC).", "rev-vdW-DF2 single point of a molecule in our DFT code, with a search for lower electronic states (8 atoms): 14 s on 8 vCPUs (AMD EPYC).", "RPBE single point of a molecule in our DFT code, with a search for lower electronic states (8 atoms): 6 s on 8 vCPUs (AMD EPYC).", "HSE06-D3(BJ) single point of a molecule in our DFT code, with a search for lower electronic states (8 atoms): 18 s on 8 vCPUs (AMD EPYC).", "rev-vdW-DF2 single point in our DFT code, with a search for lower electronic states, 2 runs (158 to 166 atoms): 227 to 409 s each on 16 vCPUs (AMD EPYC, Intel Xeon 6975P-C).", "RPBE single point in our DFT code, with a search for lower electronic states, 2 runs (158 to 166 atoms): 269 to 424 s each on 16 vCPUs (AMD EPYC).", "HSE06-D3(BJ) single point in our DFT code, with a search for lower electronic states, 2 runs (158 to 166 atoms): 39 to 40 s each on one H100.", "r²SCAN+rVV10 force constants by finite differences in our DFT code, 2 runs (158 to 166 atoms): 4,095 to 8,009 s each on 32 vCPUs (Intel Xeon).", "r²SCAN+rVV10 force constants by finite differences in our DFT code (8 atoms): 106 s on 8 vCPUs (AMD EPYC)."]}